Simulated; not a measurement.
{"material": "Cu(001) on WSi₂(101) (molybdenum disilicide structure)", "family": "metal films on silicides and a germanide", "design": {"metal": "Cu(001)", "substrate": "WSi2(101)"}, "interface": "Cu(001) on WSi₂(101) (molybdenum disilicide structure)", "metal_structure": "fcc", "model": "A clean film on a clean face, at 0 K. It is strained to a common cell with at least six of its atoms to a layer, and never to a smaller one or a multiple of that, even where the two lattices match, so it usually meets the face at many different sites. The work of adhesion is the work to part them, or twice the metal's surface energy if that is less. The contact angle follows from it by the Young–Dupré equation.", "method": "r²SCAN+rVV10 with PAW at 450 eV, in the DFT code. The learned potential PET-MAD searched for the face's reconstruction and the film's placing, and DFT relaxed the lowest that it found, with the ceramic's lower half held and the film's outer layers rigid. There is no dipole correction. Each material's crystal and surface energy, and an insulator's band edges, were calculated once beforehand, and aren't among this design's timed runs.", "check_against_measurements": {"summary": "No measurement of wetting was found for these crystals, so the values are unchecked. On insulating oxides and halides, the same method's changes were 0.73 J/m² off, against 0.84 for predicting none.", "properties": {}}, "work_of_adhesion_J_per_m2": 3.25, "work_to_part_J_per_m2": 3.25, "work_to_part_before_sides_relax_J_per_m2": 3.47, "work_to_part_by_PET_MAD_J_per_m2": 2.71, "given_back_as_sides_relax_J_per_m2": {"film": 0.15, "ceramic": 0.07}, "contact_angle_degrees": 53, "metal_surface_energy_J_per_m2": 2.02, "ceramic_surface_energy_mean_of_both_faces_J_per_m2": 2.57, "first_layer_above_highest_ceramic_atom_angstrom": 1.73, "first_layer_to_nearest_ceramic_atom": {"Cu–Si": {"least_angstrom": 2.2, "mean_angstrom": 2.35, "film_atoms": 15, "film_atoms_near_the_least": 14, "near_means_within_angstrom": 0.35}, "Cu–W": {"least_angstrom": 2.76, "mean_angstrom": 3.03, "film_atoms": 15, "film_atoms_near_the_least": 9, "near_means_within_angstrom": 0.35}}, "in_the_top_angstrom_of_a_cell_of_the_bare_face": "1 Si and 1 W", "area_angstrom2": 94.6, "film_principal_strains": [0.0135, -0.0189], "angle_as_laid_between_film_shortest_in_plane_bond_and_face_shortest_repeat_degrees": 6.5, "k_mesh": [3, 3, 1], "crystals": ["WSi₂ is indexed in I4/mmm, with a = 3.205 Å, c = 7.796 Å, as DFT relaxed it. It started from the Crystallography Open Database's entry 1532195, which PET-MAD relaxed first."], "structure_relaxed_by_PET_MAD": {"cell_angstrom": [[-6.788, -5.992, 0.0], [5.6, -8.988, 0.0], [0.0, 0.0, 25.922]], "elements": ["Si", "Si", "Si", "Si", "Si", "Si", "Si", "W", "W", "W", "W", "W", "W", "W", "Si", "Si", "Si", "Si", "Si", "Si", "Si", "Si", "Si", "Si", "Si", "Si", "Si", "Si", "W", "W", "W", "W", "W", "W", "W", "Si", "Si", "Si", "Si", "Si", "Si", "Si", "Si", "Si", "Si", "Si", "Si", "Si", "Si", "W", "W", "W", "W", "W", "W", "W", "Si", "Si", "Si", "Si", "Si", "Si", "Si", "Cu", "Cu", "Cu", "Cu", "Cu", "Cu", "Cu", "Cu", "Cu", "Cu", "Cu", "Cu", "Cu", "Cu", "Cu", "Cu", "Cu", "Cu", "Cu", "Cu", "Cu", "Cu", "Cu", "Cu", "Cu", "Cu", "Cu", "Cu", "Cu", "Cu", "Cu", "Cu", "Cu", "Cu", "Cu", "Cu", "Cu", "Cu", "Cu", "Cu", "Cu", "Cu", "Cu", "Cu", "Cu", "Cu", "Cu", "Cu", "Cu", "Cu", "Cu", "Cu", "Cu", "Cu", "Cu", "Cu", "Cu", "Cu", "Cu", "Cu"], "positions_angstrom": [[-3.314, -10.742, 5.5], [-2.175, -7.746, 5.5], [0.104, -1.754, 5.5], [-1.035, -4.75, 5.5], [0.056, -13.738, 5.5], [1.195, -10.742, 5.5], [2.334, -7.746, 5.5], [-1.094, -9.873, 6.45], [0.045, -6.877, 6.45], [-4.464, -6.877, 6.45], [1.184, -3.881, 6.45], [-3.324, -3.881, 6.45], [3.415, -9.873, 6.45], [-2.234, -12.869, 6.45], [-3.381, -9.003, 7.328], [-2.241, -6.007, 7.328], [-6.75, -6.007, 7.328], [-1.102, -3.011, 7.328], [-0.011, -11.999, 7.328], [1.128, -9.003, 7.328], [2.268, -6.007, 7.328], [-2.262, -11.143, 8.339], [-1.122, -8.147, 8.339], [1.156, -2.155, 8.339], [0.017, -5.151, 8.339], [-4.492, -5.151, 8.339], [2.247, -11.143, 8.339], [3.386, -8.147, 8.339], [0.0, -10.288, 9.342], [1.139, -7.292, 9.342], [-3.37, -7.292, 9.342], [2.279, -4.296, 9.342], [-2.23, -4.296, 9.342], [-1.091, -1.3, 9.342], [-1.139, -13.284, 9.342], [-2.26, -9.414, 10.365], [-1.124, -6.432, 10.369], [-5.632, -6.447, 10.338], [0.01, -3.442, 10.363], [1.12, -12.442, 10.31], [2.254, -9.422, 10.324], [3.389, -6.423, 10.337], [-1.133, -11.58, 11.278], [0.008, -8.578, 11.33], [-4.492, -8.573, 11.328], [1.166, -5.55, 11.327], [-3.358, -5.614, 11.354], [-2.223, -2.593, 11.334], [4.517, -8.582, 11.304], [-3.378, -10.694, 12.298], [-2.243, -7.727, 12.35], [-0.002, -1.718, 12.266], [-1.117, -4.731, 12.31], [-0.032, -13.703, 12.221], [1.102, -10.73, 12.206], [2.27, -7.702, 12.249], [-1.106, -9.96, 13.156], [0.055, -6.838, 13.126], [-4.614, -6.891, 13.223], [1.142, -3.8, 13.228], [-3.448, -3.857, 13.118], [3.281, -9.794, 13.136], [-2.255, -12.848, 13.126], [-0.349, -14.584, 14.809], [-0.496, -17.067, 14.932], [-1.309, -19.437, 15.039], [-2.014, -11.464, 14.969], [-2.89, -14.066, 14.966], [-2.919, -16.565, 15.13], [-3.66, -18.936, 15.126], [2.242, -15.245, 15.034], [2.029, -17.734, 14.642], [-4.44, -11.024, 14.921], [-5.284, -13.351, 14.934], [-5.459, -15.814, 14.784], [0.479, -12.193, 14.699], [-7.793, -12.704, 15.077], [-1.208, -9.102, 15.2], [1.324, -13.685, 16.754], [0.805, -16.105, 16.823], [0.312, -18.52, 16.797], [-0.32, -10.748, 16.763], [-1.104, -13.077, 16.714], [-1.604, -15.479, 16.834], [-2.153, -17.948, 16.895], [-2.908, -20.318, 16.927], [-2.357, -7.728, 16.869], [-2.878, -10.123, 16.835], [-3.573, -12.51, 16.792], [-4.154, -14.952, 16.826], [-4.697, -17.344, 16.759], [-6.006, -11.9, 16.834], [-6.54, -14.292, 16.879], [-0.097, -14.615, 18.642], [-0.708, -17.012, 18.642], [-1.319, -19.409, 18.642], [-1.964, -11.619, 18.642], [-2.574, -14.016, 18.642], [-3.185, -16.413, 18.642], [-3.796, -18.81, 18.642], [2.38, -15.214, 18.642], [1.769, -17.611, 18.642], [-4.441, -11.02, 18.642], [-5.052, -13.417, 18.642], [-5.663, -15.814, 18.642], [0.514, -12.218, 18.642], [-7.529, -12.818, 18.642], [-1.353, -9.222, 18.642], [1.447, -13.716, 20.422], [0.836, -16.113, 20.422], [0.225, -18.51, 20.422], [-0.419, -10.72, 20.422], [-1.03, -13.117, 20.422], [-1.641, -15.514, 20.422], [-2.252, -17.911, 20.422], [-2.863, -20.308, 20.422], [-2.286, -7.724, 20.422], [-2.897, -10.121, 20.422], [-3.508, -12.518, 20.422], [-4.119, -14.915, 20.422], [-4.73, -17.312, 20.422], [-5.985, -11.919, 20.422], [-6.596, -14.316, 20.422]]}, "structure_relaxed_by_DFT": {"cell_angstrom": [[-6.788, -5.992, 0.0], [5.6, -8.988, 0.0], [0.0, 0.0, 25.922]], "elements": ["Si", "Si", "Si", "Si", "Si", "Si", "Si", "W", "W", "W", "W", "W", "W", "W", "Si", "Si", "Si", "Si", "Si", "Si", "Si", "Si", "Si", "Si", "Si", "Si", "Si", "Si", "W", "W", "W", "W", "W", "W", "W", "Si", "Si", "Si", "Si", "Si", "Si", "Si", "Si", "Si", "Si", "Si", "Si", "Si", "Si", "W", "W", "W", "W", "W", "W", "W", "Si", "Si", "Si", "Si", "Si", "Si", "Si", "Cu", "Cu", "Cu", "Cu", "Cu", "Cu", "Cu", "Cu", "Cu", "Cu", "Cu", "Cu", "Cu", "Cu", "Cu", "Cu", "Cu", "Cu", "Cu", "Cu", "Cu", "Cu", "Cu", "Cu", "Cu", "Cu", "Cu", "Cu", "Cu", "Cu", "Cu", "Cu", "Cu", "Cu", "Cu", "Cu", "Cu", "Cu", "Cu", "Cu", "Cu", "Cu", "Cu", "Cu", "Cu", "Cu", "Cu", "Cu", "Cu", "Cu", "Cu", "Cu", "Cu", "Cu", "Cu", "Cu", "Cu", "Cu", "Cu", "Cu"], "positions_angstrom": [[-3.314, -10.742, 5.5], [-2.175, -7.746, 5.5], [0.104, -1.754, 5.5], [-1.035, -4.75, 5.5], [0.056, -13.738, 5.5], [1.195, -10.742, 5.5], [2.334, -7.746, 5.5], [-1.094, -9.873, 6.45], [0.045, -6.877, 6.45], [-4.464, -6.877, 6.45], [1.184, -3.881, 6.45], [-3.324, -3.881, 6.45], [3.415, -9.873, 6.45], [-2.234, -12.869, 6.45], [-3.381, -9.003, 7.328], [-2.241, -6.007, 7.328], [-6.75, -6.007, 7.328], [-1.102, -3.011, 7.328], [-0.011, -11.999, 7.328], [1.128, -9.003, 7.328], [2.268, -6.007, 7.328], [-2.262, -11.143, 8.339], [-1.122, -8.147, 8.339], [1.156, -2.155, 8.339], [0.017, -5.151, 8.339], [-4.492, -5.151, 8.339], [2.247, -11.143, 8.339], [3.386, -8.147, 8.339], [0.0, -10.288, 9.342], [1.139, -7.292, 9.342], [-3.37, -7.292, 9.342], [2.279, -4.296, 9.342], [-2.23, -4.296, 9.342], [-1.091, -1.3, 9.342], [-1.139, -13.284, 9.342], [-2.26, -9.413, 10.357], [-1.123, -6.427, 10.362], [-5.626, -6.446, 10.323], [0.017, -3.443, 10.349], [1.12, -12.443, 10.302], [2.255, -9.426, 10.318], [3.39, -6.424, 10.33], [-1.141, -11.578, 11.281], [0.002, -8.571, 11.33], [-4.505, -8.564, 11.332], [1.156, -5.542, 11.337], [-3.37, -5.614, 11.36], [-2.228, -2.592, 11.336], [4.507, -8.581, 11.3], [-3.397, -10.685, 12.287], [-2.264, -7.724, 12.352], [-0.02, -1.706, 12.233], [-1.141, -4.718, 12.3], [-0.056, -13.697, 12.199], [1.085, -10.723, 12.186], [2.246, -7.694, 12.232], [-1.115, -9.938, 13.129], [0.043, -6.831, 13.126], [-4.637, -6.876, 13.217], [1.13, -3.785, 13.221], [-3.468, -3.855, 13.099], [3.254, -9.791, 13.122], [-2.292, -12.841, 13.098], [-0.279, -14.564, 14.84], [-0.616, -17.044, 14.91], [-1.361, -19.452, 14.997], [-2.011, -11.482, 14.94], [-2.819, -14.05, 14.962], [-3.036, -16.512, 15.15], [-3.708, -18.869, 15.113], [2.301, -15.201, 14.971], [1.903, -17.655, 14.709], [-4.46, -11.006, 14.907], [-5.246, -13.361, 14.932], [-5.563, -15.82, 14.8], [0.502, -12.201, 14.736], [-7.75, -12.748, 15.094], [-1.31, -9.105, 15.16], [1.34, -13.698, 16.739], [0.795, -16.105, 16.75], [0.264, -18.503, 16.749], [-0.377, -10.727, 16.741], [-1.102, -13.078, 16.699], [-1.627, -15.48, 16.799], [-2.188, -17.935, 16.852], [-2.919, -20.302, 16.87], [-2.386, -7.711, 16.83], [-2.921, -10.117, 16.794], [-3.568, -12.501, 16.764], [-4.177, -14.918, 16.792], [-4.751, -17.32, 16.76], [-6.011, -11.893, 16.795], [-6.582, -14.294, 16.826], [-0.12, -14.607, 18.586], [-0.731, -17.004, 18.586], [-1.342, -19.401, 18.586], [-1.986, -11.611, 18.586], [-2.597, -14.008, 18.586], [-3.208, -16.405, 18.586], [-3.819, -18.802, 18.586], [2.358, -15.206, 18.586], [1.747, -17.603, 18.586], [-4.464, -11.012, 18.586], [-5.075, -13.409, 18.586], [-5.686, -15.805, 18.586], [0.491, -12.21, 18.586], [-7.552, -12.809, 18.586], [-1.375, -9.214, 18.586], [1.424, -13.708, 20.366], [0.814, -16.105, 20.366], [0.203, -18.502, 20.366], [-0.442, -10.712, 20.366], [-1.053, -13.109, 20.366], [-1.664, -15.506, 20.366], [-2.275, -17.903, 20.366], [-2.886, -20.3, 20.366], [-2.309, -7.716, 20.366], [-2.92, -10.113, 20.366], [-3.53, -12.51, 20.366], [-4.141, -14.907, 20.366], [-4.752, -17.303, 20.366], [-6.008, -11.91, 20.366], [-6.619, -14.307, 20.366]]}, "run_times": ["search of a film's placings with PET-MAD (123 atoms): 74 s on 16 vCPUs (Intel Xeon).", "r²SCAN+rVV10 relaxation of a slab, 5 runs (60 to 123 atoms): 32 to 673 s each on 16 vCPUs (AMD EPYC, Intel Xeon)."]}